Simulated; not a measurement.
{"formula": "CsThMo2O8Cl", "space_group": "P2_1/c", "property": "electric field gradients and quadrupole couplings", "method": {"name": "r²SCAN", "program": "dft", "known_error": "In our tests on 74 crystals, 83 quadrupole couplings of various elements lay typically 10% from the measured ones, and within 25% four times in five, though small ones can be far off."}, "notes": ["The gradients are for atoms at rest. Vzz is the tensor's principal value of largest size. A coupling is the size of eQVzz/h, for the isotope's tabulated quadrupole moment Q (Stone, IAEA, INDC(NDS)-0833, 2021). A site's number counts its element's sites in the structure's order.", "Spin–orbit coupling is left out, which can move the gradients at and beside Th. In our tests it moved some heavy elements' by next to nothing, and Bi's in Bi₂Se₃ by over half.", "We haven't compared a gradient at Th with measurement, so the known error doesn't cover it.", "The remaining notes are on the crystal's structure and ground state.", "In a wide-gap oxide of Ti, V, Nb, Ta, Mo or W, the gap in r²SCAN is typically 0 to 15% below the measured edge of absorption, by our tests."], "caution": "Some of these results are doubtful; see the notes after them.", "values": {"sites": {"Cs": {"Vzz_1e21_V_per_m2": 4.59, "asymmetry": 0.79, "isotope": "133Cs", "quadrupole_coupling_size_MHz": 0.381, "highest_NQR_line_MHz": 0.076}, "Th": {"Vzz_1e21_V_per_m2": 27.0, "asymmetry": 0.55, "isotope": "229Th", "quadrupole_coupling_size_MHz": 2030, "highest_NQR_line_MHz": 578}, "Mo1": {"Vzz_1e21_V_per_m2": 2.94, "asymmetry": 0.93, "isotope": "95Mo", "quadrupole_coupling_size_MHz": 1.56, "highest_NQR_line_MHz": 0.418}, "Mo2": {"Vzz_1e21_V_per_m2": -5.75, "asymmetry": 0.04, "isotope": "95Mo", "quadrupole_coupling_size_MHz": 3.06, "highest_NQR_line_MHz": 0.918}, "O1": {"Vzz_1e21_V_per_m2": -0.68, "asymmetry": 0.73, "isotope": "17O", "quadrupole_coupling_size_MHz": 0.421, "highest_NQR_line_MHz": 0.116}, "O2": {"Vzz_1e21_V_per_m2": 2.83, "asymmetry": 0.7, "isotope": "17O", "quadrupole_coupling_size_MHz": 1.75, "highest_NQR_line_MHz": 0.487}, "O3": {"Vzz_1e21_V_per_m2": -3.04, "asymmetry": 0.93, "isotope": "17O", "quadrupole_coupling_size_MHz": 1.88, "highest_NQR_line_MHz": 0.504}, "O4": {"Vzz_1e21_V_per_m2": 2.78, "asymmetry": 0.32, "isotope": "17O", "quadrupole_coupling_size_MHz": 1.72, "highest_NQR_line_MHz": 0.505}, "O5": {"Vzz_1e21_V_per_m2": 2.75, "asymmetry": 0.28, "isotope": "17O", "quadrupole_coupling_size_MHz": 1.7, "highest_NQR_line_MHz": 0.503}, "O6": {"Vzz_1e21_V_per_m2": 2.94, "asymmetry": 0.65, "isotope": "17O", "quadrupole_coupling_size_MHz": 1.82, "highest_NQR_line_MHz": 0.51}, "O7": {"Vzz_1e21_V_per_m2": 3.06, "asymmetry": 0.37, "isotope": "17O", "quadrupole_coupling_size_MHz": 1.89, "highest_NQR_line_MHz": 0.554}, "O8": {"Vzz_1e21_V_per_m2": 3.01, "asymmetry": 0.17, "isotope": "17O", "quadrupole_coupling_size_MHz": 1.86, "highest_NQR_line_MHz": 0.556}, "Cl": {"Vzz_1e21_V_per_m2": 3.25, "asymmetry": 0.44, "Vzz_axis": "towards a neighbouring Th", "isotope": "35Cl", "quadrupole_coupling_size_MHz": 6.43, "highest_NQR_line_MHz": 3.31}}}, "structure": {"cell": {"a": 10.322, "b": 10.086, "c": 9.723, "beta": 96.27}, "sites": [["Cs", "4e", 0.0183, 0.2216, 0.0058], ["Th", "4e", 0.3327, 0.5341, 0.1951], ["Mo", "4e", 0.2935, 0.5917, 0.7893], ["Mo", "4e", 0.4183, 0.2225, 0.0035], ["O", "4e", 0.2299, 0.0315, 0.1806], ["O", "4e", 0.2404, 0.7498, 0.7201], ["O", "4e", 0.2473, 0.5729, 0.9606], ["O", "4e", 0.3037, 0.1813, 0.5841], ["O", "4e", 0.3278, 0.1131, 0.8888], ["O", "4e", 0.4662, 0.5854, 0.7995], ["O", "4e", 0.4695, 0.6303, 0.3836], ["O", "4e", 0.492, 0.6717, 0.0944], ["Cl", "4e", 0.0661, 0.0056, 0.7255]], "relaxed_in": "r²SCAN", "starting_structure": "a measured one from the Crystallography Open Database"}, "ground_state": {"method": "r²SCAN", "program": "dft", "energy_above_hull_meV_per_atom": 0, "magnetic_order": "none"}, "notes_on_the_results": {"notes": ["By Löwdin's projections, Cl's p orbital along the axis of Vzz holds 1.77 electrons, and the two across it 1.84 each on average. These counts move charge from anions to cations, so they compare only between sites with like neighbours, and to about 0.03 electron. In our tests an imbalance of under 0.2 electron followed the gradient poorly.", "Where the asymmetry is near 1, Vzz's sign and axis say little."]}, "run_times": {"this_property": ["r²SCAN single point with electric field gradients (52 atoms, 40 k-points): 37 s on 16 vCPUs (Intel Xeon).", "r²SCAN single point (52 atoms, 40 k-points): 81 s on 16 vCPUs (Intel Xeon).", "Together these used 31 vCPU-minutes."]}}